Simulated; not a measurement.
{"formula": "Ba2PdPtAu6", "space_group": "C2/m", "property": "relaxed structure and formation energy", "method": {"name": "r²SCAN", "program": "dft", "known_error": "On alloys and other crystals with few anions or none in our tests, it missed measured formation enthalpies by 0.05 eV per atom and volumes by 1.5% on average. Its competing phases and elements may have used any of our builds. Put on one zero, their energies agreed within 0.13 meV per atom in nine of ten, but about one magnetic run in fifty ended in another state."}, "notes": ["A learned potential took the relaxation's first steps, and DFT finished it. No distortion of lower symmetry was looked for, except any that an order of spins or orbitals brings, so the crystal may be unstable against one.", "The values with spin–orbit coupling rest on a further run, with no atom moved. All the others leave it out.", "The hull is built from a list of measured and predicted phases of these elements, in the same method. Most of those were relaxed by a learned potential and then loosely by DFT, which in a few left the potential's cell as it was.", "In our tests the cohesive energies of 22 transition metals missed by 0.4 eV per atom on average, and a compound carries its elements' errors in proportion.", "The states at the Fermi level are averaged over about 0.1 eV.", "A label such as Au1 counts that element's sites, in the structure's order.", "The formation energy is relative to bcc Ba, fcc Pd (ferromagnetic in r²SCAN, unlike the real metal; the moments lower that metal by about 10 meV per Pd atom), fcc Pt and fcc Au.", "Our list of phases has no other structure of this formula, so none was compared."], "structure": {"cell": {"a": 13.261, "b": 5.53, "c": 9.41, "beta": 134.9}, "sites": [["Ba", "4i", 0.4564, 0, 0.2084], ["Pd", "2a", 0, 0, 0], ["Pt", "2c", 0, 0, 0.5], ["Au", "4i", 0.1375, 0, 0.3865], ["Au", "8j", 0.2496, 0.2503, 0.7363]], "relaxed_in": "r²SCAN", "before_relaxation": {"source": "a calculated one from the Alexandria database", "space_group": "C2/m", "cell": {"a": 13.384, "b": 5.6, "c": 9.481, "beta": 134.82}, "sites": [["Ba", "4i", 0.4583, 0, 0.2101], ["Pd", "2a", 0, 0, 0], ["Pt", "2c", 0, 0, 0.5], ["Au", "4i", 0.1393, 0, 0.3884], ["Au", "8j", 0.2493, 0.2504, 0.7379]]}}, "values": {"formation_energy_eV_per_atom": -0.554, "energy_above_hull_meV_per_atom": 36, "cohesive_energy_eV_per_atom": 3.99, "band_gap_eV": 0.0, "states_at_fermi_level_per_eV_per_atom": 0.25, "unenhanced_sommerfeld_coefficient_mJ_per_K2_per_mol_of_atoms": 0.59, "density_g_per_cm3": 11.94, "volume_Å3_per_atom": 24.44, "magnetic_order": "none", "formation_energy_with_spin_orbit_eV_per_atom": -0.548, "band_gap_with_spin_orbit_eV": 0.0, "states_at_fermi_level_with_spin_orbit_per_eV_per_atom": 0.26, "dimensions_of_bonding": 3, "is_polar": false, "nearest_neighbours_Å": {"Pd–Au": 2.68, "Pt–Au": 2.69, "Ba–Au": 3.25}, "neighbours": {"Ba": "11 Au at 3.25 to 3.81 Å, 2 Pt at 3.64 Å and 2 Pd at 3.66 Å", "Pd": "6 Au (2 at 2.68 and 4 at 2.73 Å) and 4 Ba at 3.66 Å", "Pt": "6 Au (2 at 2.69 and 4 at 2.73 Å) and 4 Ba at 3.64 Å", "Au1": "1 Pd at 2.68 Å, 1 Pt at 2.69 Å, 6 Au (2 at 2.81, 2 at 2.84 and 2 at 3.48 Å) and 3 Ba (2 at 3.25 and 1 at 3.81 Å)", "Au2": "1 Pt at 2.73 Å, 1 Pd at 2.73 Å, 4 Au at 2.76 to 2.84 Å and 4 Ba at 3.41 to 3.81 Å"}, "lowest_mixture_of_other_formulas": [{"formula": "BaPd2Au3", "space_group": "P6/mmm", "share_of_atoms": 0.3, "formation_energy_eV_per_atom": -0.552, "structure_is_from": "Alexandria"}, {"formula": "BaAu5", "space_group": "P6/mmm", "share_of_atoms": 0.26, "formation_energy_eV_per_atom": -0.486, "structure_is_from": "the Materials Project"}, {"formula": "Ba2Pt5Au5", "space_group": "Pmmm", "share_of_atoms": 0.24, "formation_energy_eV_per_atom": -0.563, "structure_is_from": "Alexandria"}, {"formula": "BaAu2", "space_group": "P6/mmm", "share_of_atoms": 0.2, "formation_energy_eV_per_atom": -0.816, "structure_is_from": "the Materials Project"}], "energy_above_that_mixture_meV_per_atom": 36}, "notes_on_the_results": {"notes": ["No lower state came from starting with parallel spins.", "Its electrons could fill whole bands, but these overlap the next by at least 1.39 eV."]}, "run_times": {"relaxation_and_ground_state": ["The learned potential PET-MAD, first guess at the structure, which DFT may not use (10 atoms): 13 s on 4 vCPUs (AMD EPYC).", "r²SCAN single point, 2 runs (10 atoms): 15 s (45 k-points, spin-polarised) and 15 s (160 k-points, light settings) on 4 vCPUs (AMD EPYC).", "r²SCAN single point, 3 runs (10 atoms): from 11 s (160 k-points, spin-polarised, light settings) to 13 s (360 k-points) on 16 vCPUs (AMD EPYC), summing to 35 s.", "r²SCAN relaxation (10 atoms, 160 k-points, 5 steps): 16 s on 16 vCPUs (AMD EPYC).", "r²SCAN single point with band energies (10 atoms, 180 k-points, bands at 242 k-points): 29 s on 16 vCPUs (AMD EPYC).", "r²SCAN single point with density of states (10 atoms, 81 k-points, 648-point k-mesh for the density of states): 16 s on 16 vCPUs (AMD EPYC).", "r²SCAN+SOC single point with density of states (10 atoms, 81 k-points, 648-point k-mesh for the density of states): 73 s on 16 vCPUs (AMD EPYC).", "Together these used 48 vCPU-minutes."]}}